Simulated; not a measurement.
{"formula": "C7H7NO5S", "space_group": "P-1", "property": "band gap", "method": {"name": "HSE06, without phonons or spin–orbit coupling, but for the values that name the coupling", "program": "dft", "known_error": ""}, "notes": ["Coordinates of k are in the reciprocal axes of the conventional cell."], "values": {"band_gap_eV": 3.76, "gap_type": "direct", "valence_top_at": "zone-boundary point k = (0, 0.5, 0)", "conduction_bottom_at": "zone-boundary point k = (0, 0.5, 0)", "least_direct_gap_eV": 3.76, "band_gap_with_spin_orbit_eV": 3.76}, "structure": {"cell": {"a": 6.391, "b": 8.002, "c": 9.17, "alpha": 77.97, "beta": 72.13, "gamma": 70.62}, "sites": [["C", "2i", 0.1616, 0.2588, 0.2287], ["C", "2i", 0.1861, 0.1333, 0.1366], ["C", "2i", 0.2022, 0.4225, 0.1675], ["C", "2i", 0.2565, 0.1771, 0.9781], ["C", "2i", 0.2692, 0.4617, 0.0079], ["C", "2i", 0.2991, 0.3389, 0.9113], ["C", "2i", 0.3172, 0.799, 0.5756], ["H", "2i", 0.1562, 0.0057, 0.1864], ["H", "2i", 0.1795, 0.5179, 0.2433], ["H", "2i", 0.2614, 0.9422, 0.543], ["H", "2i", 0.2975, 0.5903, 0.9596], ["H", "2i", 0.2895, 0.7684, 0.7004], ["H", "2i", 0.3509, 0.3669, 0.7872], ["H", "2i", 0.4967, 0.742, 0.5174], ["O", "2i", 0.1029, 0.2127, 0.3886], ["O", "2i", 0.1517, 0.7633, 0.3578], ["O", "2i", 0.2205, 0.5102, 0.562], ["O", "2i", 0.2491, 0.9036, 0.938], ["O", "2i", 0.3565, 0.0838, 0.7382], ["N", "2i", 0.2887, 0.046, 0.8776], ["S", "2i", 0.1579, 0.6988, 0.5147]], "relaxed_in": "r²SCAN+rVV10", "starting_structure": "a measured one from the Crystallography Open Database"}, "ground_state": {"method": "r²SCAN+rVV10", "program": "dft", "energy_above_hull_meV_per_atom": 394, "band_gap_eV": 2.93, "magnetic_order": "none"}, "notes_on_the_results": {"notes": ["Spin–orbit coupling doesn't change the gap in r²SCAN on this structure, and so is taken not to change HSE06's."]}, "run_times": {"this_property": ["HSE06 single point with band energies (42 atoms, 24 k-points, bands at 5 k-points): 30 s on 16 vCPUs (AMD EPYC).", "r²SCAN single point, 2 runs (42 atoms): 6 s (24 k-points) and 16 s (96 k-points) on 16 vCPUs (AMD EPYC).", "r²SCAN single point with band energies, 3 runs (42 atoms, 24 k-points): from 8 s (bands at 15 k-points) to 20 s (bands at 116 k-points) on 16 vCPUs (AMD EPYC), summing to 40 s.", "r²SCAN+SOC single point with band energies (42 atoms, 24 k-points, with a search for the band edges over many further k-points): 21 s on 16 vCPUs (AMD EPYC).", "Together these used 30 vCPU-minutes.", "Of these, the runs added for a study of the band edges with spin–orbit coupling (methods run: r²SCAN, r²SCAN+SOC) used 22 vCPU-minutes.", "A calculation may also rest on runs that weren't added for it."]}}